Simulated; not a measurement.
{"formula": "Mn3Co20B6", "space_group": "Fm-3m", "property": "lattice thermal conductivity", "of": {"temperature_K": 300}, "method": {"name": "the phonons' Boltzmann equation with three-phonon, four-phonon and isotope scattering but none by electrons or spins, and wave-like tunnelling between branches, on forces from r²SCAN", "program": "The DFT code, phono3py 4.13 and FourPhonon 1.3, with our own scripts for the force constants", "known_error": "In our test on six metals, against the lattice's part in published calculations that have the electrons' scattering, three came within 15% and three were about 2 to 4 times too high, and four carbides and nitrides that we checked for their high values were 4 to 9 times too high."}, "notes": ["The crystal is taken as perfectly ordered, and any mixing of its elements on one kind of site, as in a solid solution, would usually lower the conductivity, and greatly if their masses differ widely.", "The conductivity is a mean over directions, for the perfect lattice as it is at 0 K, whether or not that survives to this temperature.", "The force constants were fitted to the forces in 28 randomly displaced supercells, without the long-range forces of Born charges, which need a gap.", "The forces are those of the ferromagnetic state that was calculated, at 0 K. Heat that the spins carry is left out, and so is their scattering of phonons. That scattering would lower the lattice's part, above all where the spins are disordered.", "In r²SCAN the crystal has no gap, or one of under 0.1 eV. Heat that electrons carry, which is most of a good metal's, is left out, and so is their scattering of phonons. In our test, InAs, InSb and black phosphorus, whose calculated gaps are under 0.1 eV, came within 13% of their measured conductivities. Cu, TiC and θ-TaN came within 15% of the lattice's part in published calculations that have that scattering, but W was 4 times as high. Al was about 2 to 3.5 times as high as published even without it. TiN, HfN, TaC and NbC, which were checked for their high values, were 4 to 9 times as high as published lattice parts.", "The strongest bonds set the cubic forces' share, which says little of a loosely held atom.", "The carriers' medians are weighted by the heat that each mode carries, and that of the free path needn't be the product of the other two. These medians follow whichever modes still carry the heat, so more scattering can raise them.", "Branches are counted from the lowest at each wavevector.", "The phonons' mesh has 125 wavevectors, and a listed mode's share of the heat is that of all its equivalent wavevectors together. The modes nearest Γ also stand for the longer waves that the mesh misses, so their shares, and those of the lowest frequencies, depend on the mesh.", "Tunnelling between branches is in the conductivity, and is left out of the shares of the heat and of the medians. Tunnelling isn't calculated again for any figure in grains, with one isotope or without four-phonon scattering.", "The grains' walls are taken to scatter every phonon.", "The heat capacity and the diffusivity too are the vibrations' alone.", "The supercells' electrons are smeared by 0.2 eV, which weakens any anomaly that comes from the Fermi surface.", "Wavevectors q are in the reciprocal axes of the conventional cell.", "The remaining notes are on the crystal's structure and ground state.", "r²SCAN puts the magnetic metals Cr, Fe and Co too low in energy beside many of their compounds, so one that has been made can seem unstable, most of all where that element is among its competing phases.", "r²SCAN can give a metal moments that are too large, or that the real one lacks, and can choose the wrong order."], "values": {"conductivity_W_per_m_K": 8.1, "isotopically_pure_conductivity_W_per_m_K": 8.1, "conductivity_in_100_nm_grains_W_per_m_K": 5.4, "lattice_thermal_diffusivity_mm2_per_s": 2.2, "isochoric_heat_capacity_MJ_per_m3_K": 3.6, "heat_carriers": {"median_free_path_nm": 39, "median_speed_km_per_s": 3.3, "median_lifetime_ps": 9.9, "percent_of_heat_capacity_that_carries_half_the_heat": 0.7}, "frequency_below_which_heat_is_carried_cm-1": {"50%": 74, "90%": 166}, "percent_of_heat_by_frequency_cm-1": {"0 to 50": 22, "50 to 75": 28, "75 to 100": 15, "100 to 125": 6, "125 to 150": 17, "150 to 175": 4, "175 to 200": 2, "200 to 225": 3, "over 225": 4}, "percent_of_heat_by_branch": {"1": 18, "2": 23, "3": 22, "4": 2, "5": 1, "6": 4, "7 to 87": 30}, "modes_that_carry_the_most_heat": [{"branch": 3, "at": "q = (1/5, 1/5, 1/5)", "equivalent_wavevectors": 8, "frequency_cm-1": 72, "speed_km_per_s": 6.3, "lifetime_ps": 15, "percent_of_heat": 12.6}, {"branch": 8, "at": "q = (3/5, 1/5, 1/5)", "equivalent_wavevectors": 24, "frequency_cm-1": 128, "speed_km_per_s": 4.6, "lifetime_ps": 10.0, "percent_of_heat": 9.9}, {"branch": 3, "at": "q = (2/5, 0, 0)", "equivalent_wavevectors": 6, "frequency_cm-1": 80, "speed_km_per_s": 5.9, "lifetime_ps": 15, "percent_of_heat": 8.1}, {"branch": 1, "at": "q = (1/5, 1/5, 1/5)", "equivalent_wavevectors": 8, "frequency_cm-1": 38, "speed_km_per_s": 3.4, "lifetime_ps": 27, "percent_of_heat": 6.7}, {"branch": 2, "at": "q = (1/5, 1/5, 1/5)", "equivalent_wavevectors": 8, "frequency_cm-1": 38, "speed_km_per_s": 3.4, "lifetime_ps": 27, "percent_of_heat": 6.7}, {"branch": 2, "at": "q = (2/5, 0, 0)", "equivalent_wavevectors": 6, "frequency_cm-1": 47, "speed_km_per_s": 3.5, "lifetime_ps": 23, "percent_of_heat": 4.5}, {"branch": 1, "at": "q = (2/5, 0, 0)", "equivalent_wavevectors": 6, "frequency_cm-1": 47, "speed_km_per_s": 3.5, "lifetime_ps": 23, "percent_of_heat": 4.5}, {"branch": 2, "at": "q = (3/5, 1/5, 1/5)", "equivalent_wavevectors": 24, "frequency_cm-1": 74, "speed_km_per_s": 3.1, "lifetime_ps": 8.9, "percent_of_heat": 4.0}], "heat_capacity_weighted_anharmonic_linewidth_percent_of_frequency": 0.96, "cubic_forces_at_classical_thermal_displacements_percent_of_harmonic": 15, "four_phonon_percent_of_heat_carrying_phonons_scattering": 3, "tunnelling_percent_of_conductivity": 5}, "structure": {"cell": {"a": 10.435}, "sites": [["Mn", "4a", 0, 0, 0], ["Mn", "8c", 0.25, 0.25, 0.25], ["Co", "32f", 0.3833, 0.3833, 0.3833], ["Co", "48h", 0, 0.173, 0.173], ["B", "24e", 0.2702, 0, 0]], "relaxed_in": "r²SCAN", "starting_structure": "a calculated one from the Materials Project"}, "ground_state": {"method": "r²SCAN", "program": "dft", "energy_above_hull_meV_per_atom": 44, "magnetic_order": "ferromagnetic"}, "notes_on_the_results": {"notes": ["The conductivity would be 3% higher without four-phonon scattering, and unchanged in the relaxation-time approximation.", "Our own correction for the longest sound waves, which phono3py's mesh samples poorly, gives 20% of the conductivity.", "A separate calculation of its harmonic spectrum, by frozen waves, found no imaginary mode at its own wavevectors."]}, "run_times": {"this_property": ["Drawing of randomly displaced supercells: 1 s on 4 vCPUs (AMD EPYC).", "r²SCAN single point, 28 runs (spin-polarised): from 3.9 min (116 atoms, 24 k-points) to 9.2 min (145 atoms, 16 k-points) on 16 vCPUs, summing to 2.6 h.", "r²SCAN single point, 4 runs (spin-polarised): from 5.2 min (116 atoms, 32 k-points) to 9.7 min (145 atoms, 50 k-points) on 32 vCPUs (AMD EPYC), summing to 30 min.", "phono3py and FourPhonon, phonon Boltzmann transport with three-phonon scattering and randomly sampled four-phonon processes, after a fit of force constants to given forces (29 atoms, 125 three-phonon q-points): 73 s on 16 vCPUs (AMD EPYC).", "Together these used 57 vCPU-hours."]}}